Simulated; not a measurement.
{"formula": "K2Sn2S3", "space_group": "I2_13", "property": "Bader charges", "method": {"name": "r²SCAN+rVV10, with Bader's analysis of the density", "program": "our DFT code", "known_error": "In our tests on over 100 crystals, our DFT code's and VASP's mean charges of an element differed by 0.01 e in the median, and by about 0.3 e at most, in perchlorates, where our DFT code's match a calculation with all the electrons."}, "notes": ["A Bader charge is not an oxidation state: in a salt it's usually smaller, and in an alloy it also counts how the atoms share the space.", "Our own script averages the atoms' charges, and gives any maximum of the density on a bond between two like atoms of a non-metal or metalloid to those atoms.", "The values leave out spin–orbit coupling.", "The remaining notes are on the crystal's structure and ground state.", "The gap in r²SCAN+rVV10 is typically 20 to 30% too narrow, by our tests.", "With spin–orbit coupling a gap in r²SCAN+rVV10 is usually too narrow, so it needn't be nearer the real one than the gap without."], "structure": {"cell": {"a": 9.565}, "sites": [["K", "8a", 0.0366, 0.0366, 0.0366], ["Sn", "8a", 0.2628, 0.2628, 0.2628], ["S", "12b", 0.3142, 0, 0.25]], "relaxed_in": "r²SCAN+rVV10", "starting_structure": "a calculated one, made by putting other elements into a structure from the Materials Project or the Crystallography Open Database and relaxing it with the learned potential PET-OMat"}, "values": {"mean_charges_e": {"K": 0.82, "Sn": 0.94, "S": -1.17}, "mean_basin_volumes_Å3": {"K": 21.5, "Sn": 34.9, "S": 35.4}}, "ground_state": {"method": "r²SCAN+rVV10", "program": "our DFT code", "energy_above_hull_meV_per_atom": 46, "magnetic_order": "none"}, "run_times": {"this_property": ["Our DFT code, r²SCAN+rVV10 single point with Bader charges (14 atoms, 5×5×5 k-mesh): 28 s on 4 vCPUs (Intel Xeon)."]}}